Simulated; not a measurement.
{"fragment": "SiH3CH3", "formula": "SiCH6", "face": "hexagonal MoSi₂(10-11)", "about": "Part of a network of reactions for the thermal atomic layer deposition of MoSi2 on itself. The slab was cut from the crystal at rev-vdW-DF2's lattice (a = 4.612, c = 6.600 Å), and is 6.8 Å thick, with its lowest 45% of atoms held and Si outermost. In rev-vdW-DF2 it had the lowest surface energy, by only 0.7%, of 24 endings of 6 low-index faces that aren't polar, each in its smallest cell, at chemical potentials midway between those of the film's equilibria with its two neighbouring solids. In rev-vdW-DF2's tests of this slab with Cl, CO and an adatom, a finer k-mesh than the energies' moved an energy of adsorption by up to 0.02 eV (1.5%), a wider cell (where the site was the same) by 0.02 eV (1.3%), and more held layers by 0.03 eV (2.0%), where the percentages are of those energies' mean size. The solid MoSi2 of a cycle's reactions is the usual form, against which this one's static energy is +0.028 eV an atom in rev-vdW-DF2. The film is taken to be this form of the crystal, though it may grow in another, or be amorphous.", "method": "Plane-wave PAW DFT. rev-vdW-DF2 made the structures and vibrations, from starts that learned potentials proposed, and r²SCAN+rVV10, optB88-vdW and RPBE are single points on those structures. optB88-vdW is close kin to rev-vdW-DF2, so their agreement shows little, and RPBE has no dispersion, so it binds large fragments too weakly. A star marks what is adsorbed. Each fragment is alone in its cell on a clean face, where a film that grows is crowded and rough. Energies are electronic, with no zero-point energy unless they say so. The slab is Mo18Si42, with its lowest 27 atoms held, in a cell of 1.07 nm² by 25 Å, with a dipole correction. Its k-mesh is 2×2 shifted for structures and 3×3 for energies, which are extrapolated from a Gaussian smearing of 0.2 eV. Each energy had a search for lower electronic states. rev-vdW-DF2's also tested for a magnet, and the other methods have spin only where it found one. Free molecules and solids were relaxed in rev-vdW-DF2 too, in cells and meshes of their own, and each method has one cutoff for them and the slab. Atoms count as bonded within 1.22 times the sum of their covalent radii plus 0.1 Å, and hollows of different stacking aren't told apart. Wavenumbers are with the slab held still, so by the reduced mass the stretch of a bond to one of its atoms is too low, by up to about half where that atom is much the lighter.", "search": "The learned potential PET-MAD relaxed 40 starts, which were made by bringing the free molecule down onto the face, so a form that lies behind a barrier isn't among them. It then tried 16 changes to the lowest. Another learned potential relaxed 96 more starts. DFT relaxed 5 of the proposed structures.", "known_errors": ["Against 9 binding energies of H, O and small molecules on Ru, Rh and Ir, derived from measurements, the mean absolute error was 0.33 eV (29% of the mean size) in rev-vdW-DF2, 0.49 (43%) in r²SCAN+rVV10, 0.33 (29%) in optB88-vdW and 0.29 (25%) in RPBE. In rev-vdW-DF2, all of them were too strong. RPBE's error is mostly that of NH₃ and two alkanes, which it binds too weakly or not at all. In rev-vdW-DF2, 7 differences between them of over 0.2 eV (0.61 on average) were 25% off, and 100% had the right sign. So rev-vdW-DF2 missed our pass mark (0.2 eV and 25%, with differences under 50% off and 85% right in sign). Trends between faces are barely tested. No measured case had a halogen, a precursor or a large ligand, or was on Mo or a compound.", "A random 75 early fragments were searched again, about three times as hard and from another seed. In rev-vdW-DF2 that found a state over 0.1 eV lower (3% of a mean formation energy) in 6 of them, by at most 0.8 eV. The larger ones among them had had about 50 to 65 starts on PET-MAD, where later ones have 112."], "first_starts_that_became_something_else_on_PET-MAD": {"SiH2CH3* + H*": 1}, "adsorption_energy_eV": {"reaction": "SiH3CH3(g) → SiH3CH3*", "rev-vdW-DF2": -0.33, "r²SCAN+rVV10": -0.32, "optB88-vdW": -0.4, "RPBE": 0.15, "range": "0.55 eV, 183% of their mean size (0.08 eV without RPBE)", "signs": "differ, but only by RPBE's"}, "formation_energy_eV": {"reaction": "CH4(g) + SiH4(g) → SiH3CH3* + H2(g)", "rev-vdW-DF2": -0.09, "r²SCAN+rVV10": -0.06, "optB88-vdW": -0.15, "RPBE": 0.47, "range": "0.62 eV, 322% of their mean size (0.09 eV without RPBE)", "signs": "differ, but only by RPBE's"}, "desorption": {"about": "Whole, by detailed balance with an ideal gas, assuming that every collision sticks with no barrier, on 15 sites a nm². It may react sooner. The adsorbate's atoms vibrate harmonically on a rigid slab, with imaginary modes and those under 50 cm⁻¹ raised to that, which understates the entropy of what is loosely bound.", "°C": [200, 300, 400], "rev-vdW-DF2_zero_point_change_on_adsorbing_eV": 0.01, "free_energy_of_adsorption_at_10_Pa_eV": {"rev-vdW-DF2": [0.71, 0.92, 1.12], "r²SCAN+rVV10": [0.72, 0.93, 1.13], "optB88-vdW": [0.65, 0.85, 1.06]}, "log10_rate_constant_per_s": {"rev-vdW-DF2": [11.7, 12.1, 12.4], "r²SCAN+rVV10": [11.8, 12.2, 12.5], "optB88-vdW": [11.0, 11.6, 11.9], "range": [0.8, 0.6, 0.6]}, "unbound_at_this_structure_or_too_weakly_bound_for_a_rate_in": ["RPBE"]}, "in_rev-vdW-DF2": {"bonded": "no bond to the slab", "bonds_to_the_slab_Å": "none, and the nearest contact is 2.59 Å", "own_bonds_Å": {"C1–H2": 1.1, "C1–H3": 1.1, "C1–H4": 1.1, "C1–Si5": 1.88, "Si5–H6": 1.49, "Si5–H7": 1.51, "Si5–H8": 1.49}, "bader_charge_e": -0.02, "bader_charges_e": {"C1": -0.73, "H2": 0.01, "H3": 0.01, "H4": 0.02, "Si5": 2.65, "H6": -0.66, "H7": -0.67, "H8": -0.66}, "work_function_eV": {"clean": 5.07, "with_it": 4.92}, "largest_move_of_a_slab_atom_Å": 0.01, "wavenumbers_cm-1": "28 37 57 61 90 114 206 501 504 683 844 853 902 905 921 1237 1401 1404 2046 2153 2158 2939 3010 3021", "poses_and_their_eV_above_it_on_the_structures_mesh": [["no bond to the slab", 0.0], ["no bond to the slab", 0.02]], "structure_Å": "C1 0.00 0.00 2.86; H2 0.70 -0.85 2.86; H3 -0.54 0.00 1.90; H4 -0.73 -0.16 3.67; Si5 0.90 1.63 3.09; H6 1.69 1.63 4.36; H7 1.87 1.86 1.96; H8 -0.05 2.78 3.10"}, "run_times": ["a search for a fragment's poses with the learned potential PET-MAD (68 atoms): 235 s on 16 vCPUs (AMD EPYC).", "relaxations with a learned potential, and not DFT (68 atoms): 14 s on one shared H100.", "rev-vdW-DF2 relaxation of a slab, 6 runs (60 to 68 atoms): 35 to 383 s each on 16 vCPUs (AMD EPYC, Intel Xeon).", "rev-vdW-DF2 single point on a slab, with a search for lower electronic states, 3 runs (60 to 68 atoms): 21 to 159 s each on 16 vCPUs (AMD EPYC, Intel Xeon).", "r²SCAN+rVV10 single point on a slab, with a search for lower electronic states, 2 runs (60 to 68 atoms): 88 to 94 s each on 16 vCPUs (AMD EPYC, Intel Xeon).", "optB88-vdW single point on a slab, with a search for lower electronic states, 2 runs (60 to 68 atoms): 38 to 91 s each on 16 vCPUs (Intel Xeon).", "RPBE single point on a slab, with a search for lower electronic states, 2 runs (60 to 68 atoms): 33 to 47 s each on 16 vCPUs (Intel Xeon).", "rev-vdW-DF2 force constants of an adsorbate by finite differences in the DFT code, 2 runs (68 atoms): 427 to 444 s each on 16 vCPUs (Intel Xeon)."]}